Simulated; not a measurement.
{"formula": "NbSBr3", "space_group": "C2/c", "property": "electric field gradients and quadrupole couplings", "method": {"name": "r²SCAN+rVV10", "program": "dft", "known_error": "In our tests on 74 crystals, 83 quadrupole couplings of various elements lay typically 10% from the measured ones, and within 25% four times in five, though small ones can be far off."}, "notes": ["The gradients are for atoms at rest. Vzz is the tensor's principal value of largest size. A coupling is the size of eQVzz/h, for the isotope's tabulated quadrupole moment Q (Stone, IAEA, INDC(NDS)-0833, 2021). A site's number counts its element's sites in the structure's order."], "caution": "The crystal's structure or ground state is in some doubt; see the notes after the results.", "structure": {"cell": {"a": 6.658, "b": 13.161, "c": 12.736, "beta": 98.81}, "sites": [["Nb", "8f", 0.0728, 0.0627, 0.1525], ["S", "8f", 0.1425, 0.1968, 0.2924], ["Br", "8f", 0.1552, 0.1006, 0.5336], ["Br", "8f", 0.1283, 0.3549, 0.912], ["Br", "8f", 0.2494, 0.05, 0.8062]], "relaxed_in": "r²SCAN+rVV10", "starting_structure": "a calculated one from the Alexandria database"}, "values": {"sites": {"Nb": {"Vzz_1e21_V_per_m2": -12.6, "asymmetry": 0.11, "isotope": "93Nb", "quadrupole_coupling_size_MHz": 97.3, "highest_NQR_line_MHz": 16.2}, "S": {"Vzz_1e21_V_per_m2": 18.2, "asymmetry": 0.08, "isotope": "33S", "quadrupole_coupling_size_MHz": 30.6, "highest_NQR_line_MHz": 15.3}, "Br1": {"Vzz_1e21_V_per_m2": -22.9, "asymmetry": 0.67, "Vzz_axis": "at 86° to its shortest bond (to Nb)", "isotope": "79Br", "quadrupole_coupling_size_MHz": 171, "highest_NQR_line_MHz": 91.5}, "Br2": {"Vzz_1e21_V_per_m2": -23.8, "asymmetry": 0.69, "Vzz_axis": "at 89° to its shortest bond (to Nb)", "isotope": "79Br", "quadrupole_coupling_size_MHz": 178, "highest_NQR_line_MHz": 95.8}, "Br3": {"Vzz_1e21_V_per_m2": -23.3, "asymmetry": 0.68, "Vzz_axis": "at 90° to its shortest bond (to Nb)", "isotope": "79Br", "quadrupole_coupling_size_MHz": 174, "highest_NQR_line_MHz": 93.4}}}, "ground_state": {"method": "r²SCAN+rVV10", "program": "dft", "energy_above_hull_meV_per_atom": 21, "magnetic_order": "none"}, "notes_on_the_results": {"notes": ["By Löwdin's projections, Br1's p orbital along the axis of Vzz holds 1.89 electrons, and the two across it 1.70 each on average; Br2's p orbital along the axis of Vzz holds 1.92 electrons, and the two across it 1.71 each on average; Br3's p orbital along the axis of Vzz holds 1.86 electrons, and the two across it 1.68 each on average. These counts move charge from anions to cations, so they compare only between sites with like neighbours, and to about 0.03 electron. In our tests such counts followed large changes of a gradient, but not always those of about 10%.", "The remaining notes are on the crystal's structure and ground state.", "At its size, the gap in r²SCAN+rVV10 is typically 20 to 40% too narrow, by our tests, and can be under half the real one."]}, "run_times": {"this_property": ["r²SCAN+rVV10 single point with electric field gradients (20 atoms, 75 k-points): 10 s on 16 vCPUs (AMD EPYC).", "r²SCAN+rVV10 single point (20 atoms, 75 k-points): 10 s on 16 vCPUs (AMD EPYC).", "Together these used 5.3 vCPU-minutes."]}}